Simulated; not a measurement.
{"formula": "SrHgO2", "space_group": "R-3m", "property": "Bader charges", "method": {"name": "r²SCAN, with Bader's analysis of the density", "program": "our DFT code", "known_error": "In our tests on over 100 crystals, our DFT code's and VASP's mean charges of an element differed by 0.01 e in the median, and by about 0.3 e at most, in perchlorates, where our DFT code's match a calculation with all the electrons."}, "notes": ["A Bader charge is not an oxidation state: in a salt it's usually smaller, and in an alloy it also counts how the atoms share the space.", "Our own script averages the atoms' charges, and gives any maximum of the density on a bond between two like atoms of a non-metal or metalloid to those atoms.", "The values leave out spin–orbit coupling.", "The remaining notes are on the crystal's structure and ground state.", "A measured crystal that otherwise matches it is reported with a distortion to a lower symmetry, which the calculated one lacks.", "The gap in r²SCAN is typically 20 to 30% too narrow, by our tests."], "values": {"mean_charges_e": {"Sr": 1.63, "Hg": 0.77, "O": -1.2}, "mean_basin_volumes_Å3": {"Sr": 17.3, "Hg": 28.8, "O": 17.3}}, "structure": {"cell": {"a": 3.833, "c": 19.06}, "sites": [["Sr", "3a", 0, 0, 0], ["Hg", "3b", 0, 0, 0.5], ["O", "6c", 0, 0, 0.3969]], "relaxed_in": "r²SCAN", "starting_structure": "a calculated one from the Materials Project"}, "ground_state": {"method": "r²SCAN", "program": "our DFT code", "energy_above_hull_meV_per_atom": 0, "magnetic_order": "none"}, "run_times": {"this_property": ["Our DFT code, r²SCAN single point with Bader charges (4 atoms, 500 k-points): 5 s on 4 vCPUs (AMD EPYC)."]}}